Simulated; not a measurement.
{"material": "amorphous Al₅₅Hf₄₅ oxynitride with 24% N", "family": "amorphous high-κ oxides", "design": {"base": "Al", "second": "Hf", "second_percent": 45, "third": null, "third_percent": 0, "fourth": null, "fourth_percent": 0, "nitrogen": 24}, "nominal_atomic_percent": {"Al": 21.65, "Hf": 17.72, "N": 14.55, "O": 46.08}, "method": "One cell of this glass, which learned potentials quenched from the melt and DFT then relaxed. One cell's values scatter about the glass's. Springs kept the hot anions from pairing. So fast a quench leaves more disorder than a real glass has, and the composition may really crystallise or unmix. VASP then calculated the cells in r²SCAN+rVV10 at one k-point, without spin. A cell counts as relaxed if no force is over 0.15 eV/Å. A learned potential proposes how the ions follow a strain or a field, and directions in which it slides are pinned. That can leave one cell's modulus a fifth too high. The moduli are Voigt's averages, an upper bound. Neighbours are counted within 1.32 times the cation's usual distance to its three nearest anions, and their means are over the cations. The mean bond length averages each kind of bond's median. The formation energy is from the elements' crystals and molecules, whose runs had their own cutoff and k-meshes, with no correction. The electrons' responses are plain r²SCAN's. The spectrum is of independent electrons on a finer mesh, with the empty bands raised by HSE06's shift. Tauc's line is fitted where α is 30,000 to 200,000 per cm, and no gap is given where it ends well below the cells' lowest transitions. The index is at 633 nm, from ε∞ in a finite field, with that spectrum's dispersion.", "check_against_measurements": {"summary": "Against measurements on dense films and bulk glasses of oxides and oxynitrides, this method's mean error, and its root-mean-square error in a change, were: density 1% low and 5% (45 cases); Young's modulus 18% low and 21% (29 cases); index 1% high and 3% (34 cases); dielectric constant κ 3% low and 37% (76 cases); Tauc gap 13% low and 23% (31 cases, and 1 with no value). Over amorphous materials of all sorts, they were 1% high and 2% for 50 bond lengths, and 1% high and 13% for 53 coordination numbers. No formation energy or thermal conductivity was compared.", "properties": {"density": {"bar": "met", "least_change_taken_as_resolved": "12%"}, "Young's modulus": {"bar": "missed, with an error in a change of 21% (23% among films), against a bar of 11% and 64% for predicting no change", "least_change_taken_as_resolved": "26%"}, "refractive index": {"bar": "missed, with an error in a change of 4.1% among films, against a bar of 3.5% and 19% for predicting no change", "least_change_taken_as_resolved": "7%"}, "dielectric constant κ": {"bar": "missed, with an error in a change of 37% (45% among films), against a bar of 15% and 90% for predicting no change", "least_change_taken_as_resolved": "57%"}, "Tauc gap": {"bar": "missed, with an error in a change of 23%, against a bar of 9% and 39% for predicting no change", "least_change_taken_as_resolved": "26%"}, "mean bond length": {"bar": "missed, with an error in a change of 2.7% among films, against a bar of 2% and 22% for predicting no change", "least_change_taken_as_resolved": "4%"}, "mean coordination number": {"bar": "missed, with an error in a change of 13% (15% among films), against a bar of 10% and 69% for predicting no change", "least_change_taken_as_resolved": "17%"}}}, "atoms_in_the_cell": {"Al": 23, "Hf": 18, "N": 15, "O": 48}, "density_g_per_cm3": 6.403, "youngs_modulus_gpa": 153.524, "mean_coordination": 4.951, "mean_bond_length_angstrom": 1.973, "formation_energy_ev_per_atom": -2.929, "static_dielectric_constant": 13.619, "refractive_index": 2.016, "tauc_gap_ev": 4.296, "bulk_modulus_gpa": 136.324, "shear_modulus_gpa": 58.494, "electronic_dielectric_constant": 3.929, "hse06_gap_between_levels_at_gamma_ev": 4.408, "failures": [], "structure_from_the_learned_potential": {"cubic_cell_side_angstrom": 10.786, "positions_angstrom": {"Al": [[10.076, 2.95, 4.419], [6.789, 3.197, 4.387], [4.462, 1.869, 3.649], [4.29, 9.686, 7.109], [7.497, 5.461, 6.826], [1.765, 7.752, 5.08], [1.583, 1.092, 2.722], [3.534, 9.908, 9.931], [6.442, 2.813, 1.514], [3.734, 9.701, 3.814], [3.416, 2.008, 0.727], [1.383, 7.332, 10.494], [7.674, 0.772, 4.714], [5.78, 3.575, 7.347], [9.291, 10.477, 7.236], [0.779, 9.148, 2.748], [8.178, 4.386, 9.532], [0.476, 2.845, 0.372], [8.705, 4.148, 1.805], [8.394, 10.523, 1.918], [2.897, 6.898, 2.498], [6.751, 0.419, 7.981], [5.828, 5.385, 0.004]], "Hf": [[0.376, 10.434, 10.355], [6.146, 7.812, 2.547], [3.967, 5.402, 4.53], [2.762, 4.576, 9.818], [1.278, 0.435, 5.476], [8.794, 7.547, 0.59], [0.524, 5.454, 6.558], [0.13, 6.081, 2.771], [3.974, 6.161, 7.525], [5.663, 0.031, 0.93], [9.29, 7.447, 8.259], [6.204, 8.17, 9.193], [3.539, 1.941, 8.011], [8.382, 1.442, 10.425], [0.027, 2.559, 7.815], [1.715, 8.683, 8.076], [9.287, 8.562, 4.425], [6.273, 8.105, 5.915]], "N": [[2.459, 6.241, 6.004], [2.379, 8.43, 3.444], [3.293, 10.69, 8.252], [2.991, 0.661, 3.942], [7.358, 7.812, 4.214], [7.153, 3.945, 0.209], [4.597, 6.558, 2.978], [5.275, 6.33, 5.987], [4.062, 4.092, 7.84], [7.333, 1.173, 1.495], [10.072, 8.05, 2.448], [4.825, 2.032, 1.834], [6.016, 9.512, 7.655], [1.972, 9.023, 10.121], [9.42, 10.632, 0.429]], "O": [[6.729, 6.751, 0.843], [9.253, 5.765, 6.876], [8.093, 8.509, 9.613], [1.932, 1.884, 6.835], [10.591, 3.605, 5.969], [1.597, 6.797, 1.323], [7.304, 7.154, 7.452], [0.206, 9.839, 4.316], [0.098, 6.943, 4.762], [8.734, 6.03, 9.63], [6.393, 0.724, 9.862], [9.203, 8.814, 6.495], [4.6, 9.348, 5.364], [1.084, 4.249, 8.083], [1.812, 2.276, 1.466], [7.716, 0.205, 6.327], [4.612, 3.527, 4.32], [4.201, 4.789, 0.355], [10.384, 0.924, 6.537], [0.511, 1.619, 9.776], [7.391, 9.127, 1.43], [5.587, 1.806, 7.474], [6.085, 1.498, 4.355], [9.24, 3.079, 9.001], [5.054, 9.584, 2.616], [1.121, 4.401, 0.061], [9.349, 5.757, 1.424], [5.361, 6.34, 9.277], [7.017, 4.453, 8.219], [2.365, 6.478, 9.255], [0.493, 1.719, 3.974], [7.179, 3.854, 2.801], [6.779, 4.092, 5.877], [9.615, 2.823, 0.961], [8.486, 0.536, 8.573], [10.475, 7.759, 10.223], [3.118, 2.519, 9.861], [3.637, 0.306, 0.412], [0.43, 7.206, 7.635], [10.75, 9.829, 8.391], [9.983, 4.291, 3.273], [8.444, 2.349, 4.552], [1.067, 10.519, 1.71], [1.894, 9.293, 6.109], [2.097, 5.541, 3.423], [8.482, 10.382, 3.684], [3.726, 8.166, 7.836], [5.033, 9.131, 10.494]]}}, "structure_relaxed_by_dft": {"cubic_cell_side_angstrom": 10.766, "positions_angstrom": {"Al": [[10.059, 2.936, 4.407], [6.782, 3.176, 4.385], [4.454, 1.857, 3.643], [4.3, 9.67, 7.099], [7.449, 5.463, 6.802], [1.761, 7.733, 5.069], [1.579, 1.085, 2.715], [3.531, 9.902, 9.915], [6.422, 2.828, 1.523], [3.731, 9.67, 3.81], [3.398, 2.037, 0.716], [1.377, 7.322, 10.479], [7.662, 0.759, 4.713], [5.777, 3.55, 7.333], [9.279, 10.452, 7.224], [0.79, 9.13, 2.739], [8.152, 4.398, 9.515], [0.463, 2.833, 0.37], [8.68, 4.151, 1.801], [8.373, 10.526, 1.93], [2.902, 6.867, 2.487], [6.752, 0.424, 7.981], [5.794, 5.373, 0.011]], "Hf": [[0.358, 10.385, 10.313], [6.137, 7.806, 2.529], [3.967, 5.39, 4.527], [2.71, 4.572, 9.769], [1.289, 0.429, 5.472], [8.778, 7.56, 0.597], [0.515, 5.444, 6.531], [0.138, 6.057, 2.751], [4.0, 6.137, 7.516], [5.646, 0.049, 0.93], [9.272, 7.444, 8.244], [6.197, 8.143, 9.189], [3.53, 1.936, 7.989], [8.379, 1.449, 10.415], [0.006, 2.556, 7.793], [1.744, 8.621, 8.057], [9.283, 8.528, 4.403], [6.303, 8.112, 5.913]], "N": [[2.475, 6.234, 5.99], [2.383, 8.397, 3.435], [3.275, 10.66, 8.225], [2.986, 0.65, 3.935], [7.354, 7.792, 4.192], [7.134, 3.957, 0.223], [4.604, 6.544, 2.974], [5.326, 6.296, 5.988], [4.052, 4.066, 7.822], [7.315, 1.193, 1.511], [10.067, 8.035, 2.424], [4.808, 2.044, 1.829], [6.022, 9.499, 7.657], [1.982, 9.004, 10.101], [9.408, 10.618, 0.452]], "O": [[6.694, 6.762, 0.807], [9.213, 5.766, 6.848], [8.085, 8.52, 9.599], [1.928, 1.884, 6.813], [10.56, 3.594, 5.959], [1.606, 6.772, 1.315], [7.275, 7.146, 7.479], [0.219, 9.808, 4.311], [0.099, 6.913, 4.749], [8.728, 6.035, 9.62], [6.399, 0.738, 9.849], [9.136, 8.795, 6.471], [4.613, 9.314, 5.353], [1.086, 4.24, 8.067], [1.797, 2.28, 1.466], [7.704, 0.216, 6.331], [4.609, 3.512, 4.327], [4.166, 4.755, 0.334], [10.375, 0.91, 6.53], [0.468, 1.605, 9.753], [7.377, 9.126, 1.435], [5.578, 1.787, 7.469], [6.075, 1.475, 4.341], [9.204, 3.093, 8.971], [5.036, 9.564, 2.6], [1.079, 4.4, 0.051], [9.308, 5.762, 1.435], [5.316, 6.325, 9.276], [6.974, 4.472, 8.219], [2.339, 6.491, 9.213], [0.498, 1.712, 3.972], [7.164, 3.86, 2.811], [6.791, 4.043, 5.883], [9.582, 2.831, 0.95], [8.498, 0.538, 8.568], [10.46, 7.778, 10.214], [3.055, 2.516, 9.826], [3.631, 0.337, 0.392], [0.417, 7.178, 7.602], [10.718, 9.764, 8.355], [9.974, 4.27, 3.254], [8.434, 2.327, 4.539], [1.083, 10.492, 1.696], [1.902, 9.267, 6.1], [2.102, 5.519, 3.419], [8.477, 10.355, 3.687], [3.76, 8.142, 7.824], [5.028, 9.127, 10.482]]}}, "run_times": ["melt and quench on the learned potential PET-MAD-S 1.6 (with VASP's single points, to correct its pressure), 6 runs (97 to 104 atoms): 5,265 to 9,184 s each on 4 vCPUs (AMD EPYC).", "r²SCAN+rVV10 relaxation in VASP, 6 runs (97 to 104 atoms): 260 to 743 s each on 16 vCPUs (AMD EPYC, Intel Xeon).", "r²SCAN response to a field in VASP, 4 runs (97 to 104 atoms): 1,126 to 1,671 s each on 16 vCPUs (AMD EPYC).", "r²SCAN+rVV10 force constants in VASP, 4 runs (97 to 104 atoms): 558 to 702 s each on 16 vCPUs (AMD EPYC, Intel Xeon).", "r²SCAN+rVV10 elastic constants in VASP, 6 runs (97 to 104 atoms): 669 to 2,285 s each on 16 vCPUs (AMD EPYC, Intel Xeon).", "HSE06 levels in VASP, 4 runs (97 to 104 atoms): 157 to 219 s each on 16 vCPUs (AMD EPYC).", "r²SCAN optical spectrum in VASP, 4 runs (97 to 104 atoms): 465 to 755 s each on 16 vCPUs (AMD EPYC, Intel Xeon)."]}